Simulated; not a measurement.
{"formula": "Ba6PdPtAg2", "space_group": "P2_1/c", "property": "relaxed structure and formation energy", "method": {"name": "r²SCAN", "program": "our DFT code", "known_error": "On alloys and other crystals with few anions or none in our tests, it missed measured formation enthalpies by 0.05 eV per atom and volumes by 1.5% on average. Its competing phases and elements may have used any of our builds. Put on one zero, their energies agreed within 0.13 meV per atom in nine of ten, but about one magnetic run in fifty ended in another state."}, "notes": ["A learned potential took the relaxation's first steps, and DFT finished it. No distortion of lower symmetry was looked for, except any that an order of spins or orbitals brings, so the crystal may be unstable against one.", "The values with spin–orbit coupling rest on a further run, with no atom moved. All the others leave it out. In our tests on six compounds, our DFT code and VASP differed by 0.01 eV per atom on average in the coupling's effect on the formation energy.", "The hull is built from a list of measured and predicted phases of these elements, in the same method. Most of those were relaxed by a learned potential and then loosely by DFT, which in a few left the potential's cell as it was.", "In our tests the cohesive energies of 22 transition metals missed by 0.4 eV per atom on average, and a compound carries its elements' errors in proportion.", "The states at the Fermi level are averaged over about 0.1 eV.", "A label such as Ba1 counts that element's sites, in the structure's order.", "The formation energy is relative to bcc Ba, fcc Pd (ferromagnetic in r²SCAN, unlike the real metal; the moments lower that metal by about 10 meV per Pd atom), fcc Pt and fcc Ag.", "Our list of phases has no other structure of this formula, so none was compared."], "values": {"formation_energy_eV_per_atom": -0.427, "energy_above_hull_meV_per_atom": 32, "cohesive_energy_eV_per_atom": 3.2, "band_gap_eV": 0.0, "states_at_fermi_level_per_eV_per_atom": 0.61, "unenhanced_sommerfeld_coefficient_mJ_per_K2_per_mol_of_atoms": 1.44, "density_g_per_cm3": 5.43, "volume_Å3_per_atom": 40.99, "magnetic_order": "none", "formation_energy_with_spin_orbit_eV_per_atom": -0.411, "band_gap_with_spin_orbit_eV": 0.0, "states_at_fermi_level_with_spin_orbit_per_eV_per_atom": 0.61, "dimensions_of_bonding": 3, "is_polar": false, "nearest_neighbours_Å": {"Ba–Pt": 3.1, "Ba–Pd": 3.14, "Ba–Ag": 3.44}, "neighbours": {"Ba1": "1 Pt at 3.10 Å, 1 Pd at 3.21 Å and 3 Ag (1 at 3.51, 1 at 3.61 and 1 at 4.14 Å)", "Ba2": "1 Pd at 3.14 Å, 1 Pt at 3.17 Å and 3 Ag (1 at 3.51, 1 at 3.61 and 1 at 4.18 Å)", "Ba3": "1 Pt at 3.13 Å, 1 Pd at 3.17 Å and 2 Ag at 3.44 and 3.52 Å", "Pd": "6 Ba (2 at 3.14, 2 at 3.17 and 2 at 3.21 Å) [octahedron]", "Pt": "6 Ba (2 at 3.10, 2 at 3.13 and 2 at 3.17 Å) [octahedron]", "Ag": "8 Ba (6 at 3.44 to 3.61 and 2 at 4.14 to 4.18 Å)"}, "lowest_mixture_of_other_formulas": [{"formula": "BaAg", "space_group": "Pnma", "share_of_atoms": 0.4, "formation_energy_eV_per_atom": -0.267, "structure_is_from": "the Materials Project"}, {"formula": "Ba2Pd", "space_group": "R3m", "share_of_atoms": 0.3, "formation_energy_eV_per_atom": -0.452, "structure_is_from": "OQMD"}, {"formula": "Ba2Pt", "space_group": "R-3m", "share_of_atoms": 0.3, "formation_energy_eV_per_atom": -0.723, "structure_is_from": "Alexandria"}], "energy_above_that_mixture_meV_per_atom": 32}, "structure": {"cell": {"a": 7.94, "b": 8.761, "c": 14.169, "beta": 123.72}, "sites": [["Ba", "4e", 0.1169, 0.1828, 0.4375], ["Ba", "4e", 0.2602, 0.6868, 0.4357], ["Ba", "4e", 0.3839, 0.0383, 0.2513], ["Pd", "2a", 0, 0, 0], ["Pt", "2d", 0.5, 0, 0.5], ["Ag", "4e", 0.2026, 0.1039, 0.7495]], "relaxed_in": "r²SCAN", "before_relaxation": {"source": "a calculated one from the Alexandria database", "space_group": "P2_1/c", "cell": {"a": 7.955, "b": 8.865, "c": 14.262, "beta": 123.53}, "sites": [["Ba", "4e", 0.1135, 0.182, 0.4377], ["Ba", "4e", 0.2638, 0.6861, 0.4357], ["Ba", "4e", 0.3865, 0.0384, 0.2512], ["Pd", "2a", 0, 0, 0], ["Pt", "2d", 0.5, 0, 0.5], ["Ag", "4e", 0.1986, 0.1067, 0.7491]]}}, "notes_on_the_results": {"notes": ["No lower state came from starting with parallel or opposed spins. The relaxation ended with a net 0.42 μB in its cell of 20 atoms, which counts as only a trace, so the final run had no spin."]}, "run_times": {"relaxation_and_ground_state": ["The learned potential PET-MAD, first guess at the structure, which DFT may not use (20 atoms): 16 s on 4 vCPUs (Intel Xeon).", "Our DFT code, r²SCAN single point (20 atoms, 12 k-points, spin-polarised): 42 s on 4 vCPUs (AMD EPYC).", "Our DFT code, r²SCAN single point, 12 runs (20 atoms, 54 k-points, light settings): from 16 s to 3.5 min (spin-polarised) on 16 vCPUs, summing to 15 min.", "Our DFT code, r²SCAN relaxation, 2 runs (20 atoms): 25 s (120 k-points, 2 steps) and 2.5 min (60 k-points, spin-polarised, 5 steps) on 16 vCPUs.", "Our DFT code, r²SCAN single point with band energies (20 atoms, 60 k-points, bands at 100 k-points): 92 s on 16 vCPUs (Intel Xeon).", "Our DFT code, r²SCAN single point with density of states (20 atoms, 24 k-points, 192-point k-mesh for the density of states): 20 s on 16 vCPUs (AMD EPYC).", "Our DFT code, r²SCAN+SOC single point with density of states (20 atoms, 24 k-points, 192-point k-mesh for the density of states): 2.2 min on 16 vCPUs (Intel Xeon).", "Together these used 5.8 vCPU-hours."]}}